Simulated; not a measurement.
{"step": "CHCHCC* → C2H2* + C2*", "face": "η₂-CuAl(001)", "about": "Part of a network of reactions for the thermal atomic layer deposition of CuAl on itself. The slab was cut from the crystal at rev-vdW-DF2's lattice (a = 12.064, b = 4.085, c = 6.914 Å), and is 11.3 Å thick, with its lowest 70% of atoms held and Al and Cu outermost. That cell is monoclinic, with β = 124.9°. In rev-vdW-DF2 it had the lowest surface energy of 43 endings of 6 low-index faces that aren't polar, each in its smallest cell, at chemical potentials midway between those of the film's equilibria with its two neighbouring solids. In rev-vdW-DF2's tests of this slab with Cl, CO and an adatom, a finer k-mesh than the energies' moved an energy of adsorption by up to 0.02 eV (1.6%), a wider cell (where the site was the same) by 0.01 eV (1.1%), and more held layers by 0.05 eV (3.6%), where the percentages are of those energies' mean size. The film is taken to be this form of the crystal, though it may grow in another, or be amorphous.", "method": "Plane-wave PAW DFT in our DFT code. rev-vdW-DF2 made the structures and vibrations, from starts that learned potentials proposed, and r²SCAN+rVV10, optB88-vdW and RPBE are single points on those structures. optB88-vdW is close kin to rev-vdW-DF2, so their agreement shows little, and RPBE has no dispersion, so it binds large fragments too weakly. A star marks what is adsorbed. Each fragment is alone in its cell on a clean face, where a film that grows is crowded and rough. Energies are electronic, with no zero-point energy unless they say so. The slab is Al60Cu55, with its lowest 80 atoms held, in a cell of 1.23 nm² by 27.5 Å, with a dipole correction. Its k-mesh is 2×2 shifted for structures and 3×3 shifted for energies, which are extrapolated from a Gaussian smearing of 0.2 eV. Each energy had a search for lower electronic states. rev-vdW-DF2's also tested for a magnet, and the other methods have spin only where it found one. Wavenumbers are with the slab held still, so by the reduced mass the stretch of a bond to one of its atoms is too low, by up to about half where that atom is much the lighter. Reactants and products are each at their lowest found, and apart, from runs that aren't among those timed here. Atoms count as bonded within 1.22 times the sum of their covalent radii plus 0.1 Å, and hollows of different stacking aren't told apart.", "search": "The learned potential PET-MAD began 18 scans and 40 guesses with the bonds half made, and refined the lowest, which it also tried at 24 other places. Another learned potential climbed from 32 copies of the lowest tops. DFT tried 3 of the lowest paths, and a lower one may exist. Moves between sites and conformers are taken to be faster than the step. One calculator jumped between all these structures, which is the likely cause of any warning on its trajectory's energy.", "known_errors": ["Against 15 barriers of small molecules on Ru, Rh, Ir and NiAl, derived from measurements (three are those of functionals that match molecular beams, one of them RPBE), the mean absolute error was 0.41 eV (46% of the mean size) in rev-vdW-DF2, 0.50 (55%) in r²SCAN+rVV10, 0.35 (39%) in optB88-vdW and 0.16 (18%) in RPBE. On average rev-vdW-DF2 put the 7 from the gas 0.56 eV (77%) too low, the 5 splittings on the surface 0.29 eV (31%) too low and the 3 recombinations 0.28 eV (22%) too high. In rev-vdW-DF2, 29 differences between them of over 0.2 eV (0.87 on average) were 58% off, and 86% had the right sign. So rev-vdW-DF2 missed our pass mark (0.2 eV and 25%, with differences under 50% off and 85% right in sign). RPBE met it. Trends between faces are barely tested. No measured case had a halogen, a precursor or a large ligand, or was on Mo or a silicide.", "A random 162 steps were searched again on PET-MAD alone, about three times as hard and from another seed. In rev-vdW-DF2 its top was over 0.1 eV lower (about 14% of a typical barrier) in 24, and that much higher in 11. Only 10 of the lower ones were converged saddles that lead to the products, and those were at most 0.5 eV lower.", "As a test of the program alone, VASP made r²SCAN+rVV10 single points on the same structures for 1099 steps of smaller fragments without spin. Its barriers differed from our DFT code's by a mean 0.004 eV (0.6% of their mean size), and by at most 0.03."], "outcome": "The top is a saddle that was converged on DFT's forces, with a negative curvature along its mode. DFT relaxations from its two sides gave the structures before and after it. Those could stop at 0.05 eV/Å, so either may be a shelf and no true minimum.", "top_above_the_reactants_eV": {"rev-vdW-DF2": 1.08, "r²SCAN+rVV10": 1.07, "optB88-vdW": 1.11, "RPBE": 1.35, "range": "0.28 eV, 24% of their mean size (0.04 eV without RPBE)"}, "reaction_energy_eV": {"rev-vdW-DF2": 0.43, "r²SCAN+rVV10": 0.34, "optB88-vdW": 0.37, "RPBE": 0.51, "range": "0.17 eV, 41% of their mean size (0.09 eV without RPBE)", "signs": "agree"}, "rates": {"about": "By transition-state theory, at kT/h over the highest in free energy of the top and the two sides, with no tunnelling, diffusion or count of equivalent paths. Where two fragments meet, a constant is per site, and is to be multiplied by both coverages. The adsorbate's atoms vibrate harmonically on a rigid slab, with imaginary modes and those under 50 cm⁻¹ raised to that, which understates the entropy of what is loosely bound.", "°C": [200, 300, 400], "forward": {"rev-vdW-DF2_zero_point_change_to_the_top_eV": -0.08, "rev-vdW-DF2_prefactor_over_the_top_at_300_°C_per_s": "1.9e+12", "log10_rate_constant_per_s": {"rev-vdW-DF2": [1.7, 3.5, 4.9], "r²SCAN+rVV10": [1.8, 3.6, 4.9], "optB88-vdW": [1.3, 3.2, 4.6], "RPBE": [-1.3, 1.1, 2.8], "range": [3.1, 2.5, 2.1], "range_without_RPBE": [0.5, 0.4, 0.3]}}, "backward": {"rev-vdW-DF2_zero_point_change_to_the_top_eV": -0.02, "rev-vdW-DF2_prefactor_over_the_top_at_300_°C_per_s": "2.1e+12", "log10_rate_constant_per_s": {"rev-vdW-DF2": [5.7, 6.8, 7.6], "r²SCAN+rVV10": [4.8, 6.1, 7.0], "optB88-vdW": [4.7, 6.0, 6.9], "RPBE": [3.5, 5.0, 6.1], "range": [2.2, 1.8, 1.5], "range_without_RPBE": [1.0, 0.8, 0.7]}}}, "in_rev-vdW-DF2": {"apart": {"CHCHCC*": "C to 2 Al; C to 1 Al (×2)", "C2H2*": "C to 1 Al (×2)", "C2*": "C to 1 Al and 1 Cu (×2)"}, "along_the_path": {"before": {"eV_against_the_top_on_the_structures_mesh": -0.73, "parting_C2–C3_Å": 1.49, "bonded": "C to 2 Al and 2 Cu; C to 2 Al; C to 1 Al (×2)"}, "top": {"eV_against_the_top_on_the_structures_mesh": 0.0, "parting_C2–C3_Å": 2.1, "bonded": "C to 2 Al and 2 Cu; C to 2 Al; C to 1 Al (×2)"}, "after": {"eV_against_the_top_on_the_structures_mesh": -0.4, "parting_C2–C3_Å": 3.27, "bonded": "C to 2 Al and 1 Cu; C to 1 Al (×3)"}}, "at_the_top": {"bonds_to_the_slab_Å": {"C1–Cu(s)": [1.96, 2.25], "C1–Al(s)": [2.01, 2.52], "C2–Al(s)": [1.99, 2.38], "C3–Al(s)": [2.02], "C5–Al(s)": [1.98]}, "own_bonds_Å": {"C1–C2": 1.33, "C3–H4": 1.1, "C3–C5": 1.38, "C5–H6": 1.1}, "bader_charge_e": -3.01, "bader_charges_e": {"C1": -0.99, "C2": -0.76, "C3": -0.6, "H4": 0.03, "C5": -0.7, "H6": 0.01}, "work_function_eV": {"clean": 4.09, "with_it": 4.27}, "d_band_centre_of_the_bonded_atoms_when_clean_eV": -3.68, "largest_move_of_a_slab_atom_Å": 0.46, "wavenumbers_cm-1": "317i 154 255 275 347 364 398 413 520 559 627 920 1047 1198 1285 1459 2936 2985", "structure_Å": "C1 0.00 0.00 0.83; C2 -1.13 -0.67 1.02; C3 -2.68 0.45 1.87; H4 -2.15 0.58 2.82; C5 -4.01 0.06 1.89; H6 -4.46 -0.13 2.88; Cu(s) -0.57 -0.27 -1.33; Al(s) 1.69 -0.67 -0.01; Al(s) -2.01 1.39 0.22; Cu(s) 0.58 1.70 0.05; Al(s) -1.80 -2.34 0.15; Al(s) -5.11 -0.19 0.26"}}, "run_times": ["a search for a fragment's poses with the learned potential PET-MAD (121 atoms): 1,382 s on 16 vCPUs (Intel Xeon).", "a search for a step's saddles with the learned potential PET-MAD (121 atoms): 727 s on 16 vCPUs (Intel Xeon).", "rev-vdW-DF2 search for a saddle and its ends in our DFT code, with the learned potential PET-MAD choosing the steps, 2 runs (121 atoms): 527 to 1,182 s each on 16 vCPUs (AMD EPYC).", "rev-vdW-DF2 relaxation of a slab in our DFT code (115 atoms): 109 s on 16 vCPUs (Intel Xeon).", "rev-vdW-DF2 single point on a slab in our DFT code, with a search for lower electronic states, 3 runs (115 to 121 atoms): 61 to 696 s each on 16 vCPUs (Intel Xeon).", "r²SCAN+rVV10 single point on a slab in our DFT code, with a search for lower electronic states, 2 runs (115 to 121 atoms): 171 to 208 s each on 16 vCPUs (AMD EPYC).", "optB88-vdW single point on a slab in our DFT code, with a search for lower electronic states, 2 runs (115 to 121 atoms): 196 to 266 s each on 16 vCPUs (Intel Xeon).", "RPBE single point on a slab in our DFT code, with a search for lower electronic states, 2 runs (115 to 121 atoms): 43 to 77 s each on 16 vCPUs (AMD EPYC).", "searches for saddles and their ends with a learned potential, and not DFT (121 atoms): 12 s on one shared H100.", "rev-vdW-DF2 force constants of an adsorbate by finite differences in our DFT code (121 atoms): 787 s on 16 vCPUs (AMD EPYC)."]}